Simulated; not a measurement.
{"formula": "Sc4PdPt2Au", "space_group": "R-3m", "property": "Mössbauer parameters", "of": {"nucleus": "197Au"}, "method": {"name": "r²SCAN", "program": "dft", "known_error": "Those of linear gold(I) were 11 to 38% too small, and those of square-planar gold(III) up to 1.9 mm/s off, most of all where the measured one is near zero."}, "notes": ["Spin–orbit coupling is left out, which can move the gradients at and beside Pt and Au. In our tests it moved some heavy elements' by next to nothing, and Bi's in Bi₂Se₃ by over half.", "The line was fitted to shifts from −1.47 to +2.45 mm/s, so one outside that range may be further off."], "values": {"sites": {"Au": {"isomer_shift_mm_per_s": null, "quadrupole_splitting_mm_per_s": -0.01}}}, "structure": {"cell": {"a": 4.676, "c": 23.009}, "sites": [["Sc", "6c", 0, 0, 0.1235], ["Sc", "6c", 0, 0, 0.3741], ["Pd", "3a", 0, 0, 0], ["Pt", "6c", 0, 0, 0.2529], ["Au", "3b", 0, 0, 0.5]], "relaxed_in": "r²SCAN", "starting_structure": "a calculated one from the Alexandria database"}, "ground_state": {"method": "r²SCAN", "program": "dft", "energy_above_hull_meV_per_atom": 8, "magnetic_order": "none"}, "notes_on_the_results": {"notes": ["The parameters are for atoms at rest. Velocities are for the γ ray of 77.3 keV. The splitting has the sign of eQVzz, for the ground level's tabulated quadrupole moment Q of +547 mb (Stone, IAEA, INDC(NDS)-0833, 2021).", "At Au the isomer shift comes out as +6.13 mm/s.", "At Au, a coarser mesh of k-points changes the quadrupole splitting by 0.01 mm/s.", "So its gradient, in 10²¹ V/m², isn't given as a value: Vzz = −0.059 along c (towards a neighbouring Sc) and η = 0.", "By Löwdin's projections in the DFT code, Au's d orbitals hold 9.60 electrons, and dxy + dx²−y² − (dxz + dyz)/2 − dz² is 0.00, with z along the axis of Vzz. These counts move charge from anions to cations, so they compare only between sites with like neighbours, and to about 0.03 electron. A positive imbalance makes Vzz more positive, but uneven p orbitals, which aren't counted, often outweigh it.", "The isomer shift is against a source in Pt, from the density at the nucleus by a straight line that is fitted to the measured shifts of 12 sites. It misses those by nearly a fifth of their range, so the shift isn't given as a value."]}, "run_times": {"this_property": ["r²SCAN single point with electric field gradients (8 atoms, 2,916 k-points): 1.7 min on 4 vCPUs (Intel Xeon).", "r²SCAN single point with electric field gradients on a coarser k-mesh as a check (8 atoms, 1,372 k-points): 69 s on 4 vCPUs (Intel Xeon).", "r²SCAN single point (8 atoms, 784 k-points): 27 s on 4 vCPUs (AMD EPYC).", "Together these used 13 vCPU-minutes."]}}